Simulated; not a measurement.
{"formula": "ErPtAs", "space_group": "P6_3/mmc", "property": "electric field gradients and quadrupole couplings", "method": {"name": "r²SCAN", "program": "our DFT code", "known_error": "In our tests on 74 crystals, 83 quadrupole couplings of various elements lay typically 10% from the measured ones, and within 25% four times in five, though small ones can be far off."}, "notes": ["The gradients are for atoms at rest. Vzz is the tensor's principal value of largest size. A coupling is the size of eQVzz/h, for the isotope's tabulated quadrupole moment Q (Stone, IAEA, INDC(NDS)-0833, 2021). A site's number counts its element's sites in the structure's order.", "Spin–orbit coupling is left out, which can move the gradients at and beside Pt. In our tests it moved some heavy elements' by next to nothing, and Bi's in Bi₂Se₃ by over half.", "In our tests on five metals of lanthanides with 4f in the core, each relaxed in both codes, our DFT code's and VASP's gradients at atoms other than the lanthanide and Pt differed by up to a quarter, and small ones and their asymmetries by more.", "Any hyperfine field from the 4f moments of Er is left out.", "The remaining notes are on the crystal's structure and ground state.", "Er is calculated as trivalent, with its 4f electrons held in the core, so their moment and levels are left out. Its PAW file is pslibrary's, regenerated with an added f projector that was set by agreement with VASP.", "The ground state's values with spin–orbit coupling are our DFT code's without it, plus the changes that VASP finds in r²SCAN, since our DFT code can't add it with our PAW files that hold 4f electrons in the core."], "caution": "The crystal's structure or ground state is in some doubt; see the notes after the results.", "structure": {"cell": {"a": 4.25, "c": 15.052}, "sites": [["Er", "2a", 0, 0, 0], ["Er", "2b", 0, 0, 0.25], ["Pt", "4f", "1/3", "2/3", 0.1369], ["As", "4f", "1/3", "2/3", 0.6154]], "relaxed_in": "r²SCAN", "starting_structure": "a calculated one from the Materials Project"}, "values": {"sites": {"Er1": {"Vzz_1e21_V_per_m2": null}, "Er2": {"Vzz_1e21_V_per_m2": null}, "Pt": {"Vzz_1e21_V_per_m2": null}, "As": {"Vzz_1e21_V_per_m2": -9.17, "asymmetry": 0.0, "Vzz_axis": "along c", "isotope": "75As", "quadrupole_coupling_size_MHz": 69.0, "highest_NQR_line_MHz": 34.5}}}, "ground_state": {"method": "r²SCAN", "program": "our DFT code", "energy_above_hull_meV_per_atom": 14, "magnetic_order_without_4f_moments": "none"}, "notes_on_the_results": {"notes": ["In 10²¹ V/m², Vzz comes out as +1.97 (asymmetry 0.00) at Er1 and +3.03 (asymmetry 0.00) at Er2. That isn't given as a value, since the 4f electrons are frozen as a round shell, which leaves out their own gradient.", "In 10²¹ V/m², Vzz comes out as +28.2 (asymmetry 0.00) at Pt. That isn't given as a value, since it's what is left of large parts that cancel, on which our codes have disagreed.", "By Löwdin's projections, As's p orbital along the axis of Vzz holds 1.39 electrons, and the two across it 1.24 each on average. These counts move charge from anions to cations, so they compare only between sites with like neighbours, and to about 0.03 electron. In our tests an imbalance of under 0.2 electron followed the gradient poorly.", "The remaining notes are on the crystal's structure and ground state.", "Learned potentials relaxed some other structures of this formula and put them higher, and DFT didn't calculate them, so one may still be lower."]}, "run_times": {"this_property": ["Our DFT code, r²SCAN single point with electric field gradients (12 atoms, 1,125 k-points): 8 s on 16 vCPUs (AMD EPYC).", "Our DFT code, r²SCAN single point with electric field gradients (12 atoms, 576 k-points): 34 s on 4 vCPUs (AMD EPYC).", "Our DFT code, r²SCAN single point (12 atoms, 576 k-points): 43 s on 4 vCPUs (AMD EPYC).", "Together these used 7.3 vCPU-minutes."]}}